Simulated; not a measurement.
{"formula": "Ti2Ge", "space_group": "P4/nmm", "property": "electron–phonon coupling and superconductivity", "method": {"name": "An attempt at harmonic phonons and their coupling to the electrons by linear response in r²SCAN, without spin–orbit coupling, and then at the isotropic Eliashberg equations, with an assumed μ* of 0.13, the conventional value (arXiv:cond-mat/9604124), which we take at the phonons' root mean square energy", "program": "dft", "known_error": "In our tests on 39 superconductors it gave 0.3 to 5.5 times the measured transition temperature, and typically 1.3 times, on 20 its λ was typically 1.5 times the value inferred from experiment, and a few metals that hardly superconduct, or don't, got transitions of up to 12 K."}, "notes": ["Spin fluctuations are left out, and if they are strong here they would lower the transition, or remove it.", "The remaining notes are on the crystal's structure and ground state.", "r²SCAN can give a metal moments that are too large, or that the real one lacks, and can choose the wrong order."], "caution": "Some of these results are doubtful; see the notes after them.", "structure": {"origin_choice": 2, "cell": {"a": 3.708, "c": 7.133}, "sites": [["Ti", "2a", 0.75, 0.25, 0], ["Ti", "2c", 0.25, 0.25, 0.3576], ["Ge", "2c", 0.25, 0.25, 0.7252]], "relaxed_in": "r²SCAN", "starting_structure": "a calculated one from the Alexandria database"}, "values": {"electron_phonon_coupling_lambda": null, "superconducting_temperature_K": null}, "ground_state": {"method": "r²SCAN", "program": "dft", "energy_above_hull_meV_per_atom": 25, "magnetic_order": "antiferromagnetic"}, "notes_on_the_results": {"notes": ["No value is given. The ground state has moments, which a run in PBEsol didn't keep, and this calculation is of the crystal without them.", "The run's numbers follow all the same. They may be far off.", "The DFT code relaxed the crystal again in r²SCAN, where its volume is 0.6% smaller. Linear response gave its harmonic phonons and their coupling to the electrons, on a mesh that stands for a supercell 11 Å wide. The electrons' smearing of 0.4 eV, with which the phonons were calculated, can hide a weak charge-density wave. For the sums over the Fermi surface, the phonons and their coupling were interpolated onto a much denser mesh.", "Coupling: λ = 0.47, with 0.81 states per eV per atom at r²SCAN's Fermi level. The phonons that couple have a logarithmic mean of 20.5 meV and a root mean square of 24.3 meV, so λ⟨ω²⟩ = 278 meV². That product goes inversely as the mass of the atoms that move, so it weighs light atoms most, and compares the strength of scattering only between crystals of like masses. The highest phonon is 44.1 meV.", "Phonons under 21.8 meV give half of λ. By wavevector, the 43% of the zone that couples most strongly gives half. The three lowest of the 18 branches give 34%. By the atoms that move, Ti gives 0.31 and Ge gives 0.16.", "Transition: the isotropic Eliashberg equations give 1.1 K with an assumed repulsion of μ* = 0.13 at the phonons' root mean square energy, 2.0 K with 0.10 and 0.50 K with 0.16. McMillan's formula gives 1.3 K, and Allen and Dynes's 1.3 K.", "The anisotropic equations, which let the gap vary over the Fermi surface as it can in a clean crystal, and follow the density of states away from the Fermi level, give 1.2 K. At a quarter of that temperature, the middle 90% of the states at the Fermi level have gaps of 0.14 to 0.22 meV, a spread of 44% of their mean.", "The coupling makes the electrons 1 + λ = 1.47 times as heavy, and with that their heat capacity over the temperature is γ = 8.43 mJ/(mol K²) per formula unit. The bands alone give a plasma energy of E = 3.8 eV and a Fermi speed of v = 0.33 × 10⁶ m/s, in the mean over directions. Without defects, the London penetration depth is then ħc√(1 + λ)/E = 64 nm. Mitrović's fit gives a superconducting gap of Δ = 0.166 meV for the isotropic transition, and so a coherence length of ħv/(πΔ(1 + λ)) = 282 nm.", "With an eighth of the points on the mesh for the Fermi surface, λ comes out 1% lower, and the transition within 0.1 K. The full mesh's density of states is within 3% of the converged one. The phonons' own mesh wasn't refined. At q = (0.5, 0, 0), q = (0.5, 0, 0.5), q = (0.5, 0.5, 0) and q = (0.5, 0.5, 0.5) in the reciprocal axes of the cell that is given, where a distortion would double the primitive cell, the phonons are merely interpolated, so an instability there could be missed.", "The remaining notes are on the crystal's structure and ground state.", "The crystal lies 25 meV per atom above another structure of this formula, one from Alexandria in space group P-62m.", "In its magnetic order, a distortion strains the crystal by up to 0.5% and shifts atoms by up to 0.01 Å, which is averaged out in the structure that is given."]}, "run_times": {"this_property": ["r²SCAN single point, 2 runs (6 atoms): 5 s (100 k-points) and 18 s (968 k-points) on 4 vCPUs (Intel Xeon).", "r²SCAN relaxation (6 atoms, 384 k-points, 5 steps): 20 s on 4 vCPUs (Intel Xeon).", "r²SCAN DFPT electron–phonon coupling with its ground state, Boltzmann resistivity and Eliashberg equations (6 atoms, 486 k-points, 18-point q-mesh, 9,216-point fine k- and q-mesh): 12 min on 60 vCPUs (Intel Xeon).", "Together these used 12 vCPU-hours."]}}